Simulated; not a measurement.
{"formula": "Ni15PtGe4", "space_group": "P4/mmm", "property": "relaxed structure and formation energy", "method": {"name": "r²SCAN", "program": "dft", "known_error": "On magnetic metals in our tests, it missed measured formation enthalpies by 0.08 eV per atom and volumes by 2% on average. Its competing phases and elements may have used any of our builds. Put on one zero, their energies agreed within 0.13 meV per atom in nine of ten, but about one magnetic run in fifty ended in another state."}, "notes": ["A learned potential took the relaxation's first steps, and DFT finished it. No distortion of lower symmetry was looked for, except any that an order of spins or orbitals brings, so the crystal may be unstable against one.", "The values with spin–orbit coupling rest on a further run, with no atom moved and the spins started along c. All the others leave it out.", "The hull is built from a list of measured and predicted phases of these elements, in the same method. Most of those were relaxed by a learned potential and then loosely by DFT, which in a few left the potential's cell as it was.", "In our tests the cohesive energies of 22 transition metals missed by 0.4 eV per atom on average, and a compound carries its elements' errors in proportion.", "The states at the Fermi level are averaged over about 0.1 eV.", "A label such as Ni1 counts that element's sites, in the structure's order.", "The formation energy is relative to ferromagnetic fcc Ni, fcc Pt and diamond Ge.", "Our list of phases has no other structure of this formula, so none was compared.", "r²SCAN can give a metal moments that are too large, or that the real one lacks, and can choose the wrong order."], "caution": "Some of these results are doubtful; see the notes after them.", "structure": {"cell": {"a": 3.558, "c": 17.718}, "sites": [["Ni", "1a", 0, 0, 0], ["Ni", "2e", 0, 0.5, 0.5], ["Ni", "2g", 0, 0, 0.2035], ["Ni", "2g", 0, 0, 0.401], ["Ni", "4i", 0, 0.5, 0.1041], ["Ni", "4i", 0, 0.5, 0.3018], ["Pt", "1c", 0.5, 0.5, 0], ["Ge", "2h", 0.5, 0.5, 0.2026], ["Ge", "2h", 0.5, 0.5, 0.401]], "relaxed_in": "r²SCAN", "before_relaxation": {"source": "a calculated one from the Alexandria database", "space_group": "P4/mmm", "cell": {"a": 3.595, "c": 17.84}, "sites": [["Ni", "1a", 0, 0, 0], ["Ni", "2e", 0, 0.5, 0.5], ["Ni", "2g", 0, 0, 0.2029], ["Ni", "2g", 0, 0, 0.4009], ["Ni", "4i", 0, 0.5, 0.1043], ["Ni", "4i", 0, 0.5, 0.3015], ["Pt", "1c", 0.5, 0.5, 0], ["Ge", "2h", 0.5, 0.5, 0.2018], ["Ge", "2h", 0.5, 0.5, 0.4008]]}}, "values": {"formation_energy_eV_per_atom": -0.186, "energy_above_hull_meV_per_atom": 27, "cohesive_energy_eV_per_atom": 4.74, "band_gap_eV": 0.0, "states_at_fermi_level_per_eV_per_atom": 0.88, "unenhanced_sommerfeld_coefficient_mJ_per_K2_per_mol_of_atoms": 2.08, "density_g_per_cm3": 10.11, "volume_Å3_per_atom": 11.22, "magnetic_order": "ferromagnetic", "kind_of_order_is_decided_in_this_method": false, "net_moment_μB_per_formula_unit": 4.17, "formation_energy_with_spin_orbit_eV_per_atom": -0.187, "band_gap_with_spin_orbit_eV": 0.0, "states_at_fermi_level_with_spin_orbit_per_eV_per_atom": 0.89, "dimensions_of_bonding": 3, "is_polar": false, "nearest_neighbours_Å": {"Ni–Ge": 2.49, "Ni–Ni": 2.49, "Ni–Pt": 2.52}, "neighbours": {"Ni1": "4 Pt at 2.52 Å and 8 Ni at 2.56 Å [cuboctahedron]", "Ni2, Ni3, Ni4 and Ni6": "8 Ni at 2.49 to 2.52 Å and 4 Ge at 2.50 to 2.52 Å [cuboctahedron]", "Ni5": "2 Ge at 2.49 Å, 8 Ni (2 at 2.50, 4 at 2.52 and 2 at 2.56 Å) and 2 Pt at 2.56 Å [cuboctahedron]", "Pt": "12 Ni (4 at 2.52 and 8 at 2.56 Å) [cuboctahedron]", "Ge1 and Ge2": "12 Ni at 2.49 to 2.52 Å [cuboctahedron]"}, "shortest_distances_of_other_pairs_Å": {"Ge–Ge": 3.51, "Pt–Pt": 3.56, "Pt–Ge": 3.59}, "lowest_mixture_of_other_formulas": [{"formula": "Ni3Ge", "space_group": "Pm-3m", "share_of_atoms": 0.8, "formation_energy_eV_per_atom": -0.244, "structure_is_from": "the Materials Project"}, {"formula": "Ni3Pt", "space_group": "Pm-3m", "share_of_atoms": 0.2, "formation_energy_eV_per_atom": -0.09, "structure_is_from": "the Materials Project"}], "energy_above_that_mixture_meV_per_atom": 27}, "notes_on_the_results": {"notes": ["The relaxed crystal is itself among the listed phases, one from Alexandria.", "The magnetic order is undecided, since the lowest states are too close to rank with confidence."]}, "run_times": {"relaxation_and_ground_state": ["The learned potential PET-OMat, first guess at the structure, which DFT may not use (20 atoms): 9 s on 4 vCPUs (Intel Xeon).", "r²SCAN single point, 2 runs (20 atoms, spin-polarised): 2.5 min (50 k-points) and 3.2 min (968 k-points) on 4 vCPUs.", "r²SCAN single point (20 atoms, 1,014 k-points, spin-polarised): 2.9 min on 16 vCPUs (Intel Xeon).", "r²SCAN relaxation (20 atoms, 256 k-points, spin-polarised, 5 steps): 46 s on 16 vCPUs (AMD EPYC).", "r²SCAN single point (20 atoms, 256 k-points, light settings): 30 s on 4 vCPUs (Intel Xeon).", "r²SCAN single point, 13 runs (spin-polarised): from 12 s (20 atoms, 256 k-points, light settings) to 4.8 min (40 atoms, 484 k-points) on 16 vCPUs, summing to 11 min.", "r²SCAN single point, 2 runs (40 atoms, 128 k-points, spin-polarised, light settings): 2.6 to 3.3 min each on 16 vCPUs (AMD EPYC).", "r²SCAN single point with band energies (20 atoms, 968 k-points, bands at 124 k-points, spin-polarised): 1.8 min on 16 vCPUs (AMD EPYC).", "r²SCAN single point with density of states (20 atoms, 98 k-points, 784-point k-mesh for the density of states, spin-polarised): 2.7 min on 4 vCPUs (Intel Xeon Platinum 8124M).", "r²SCAN+SOC single point with density of states (20 atoms, 98 k-points, 784-point k-mesh for the density of states): 45 s on one H100 GPU.", "Together these used 6.5 vCPU-hours and 45 s of an H100."]}}